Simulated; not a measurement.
{"material": "Hf0.5Zr0.5O2 with Ce on 6.25% of the cation sites, as a (001) film at +2% biaxial strain", "series": ["Hf0.5Zr0.5O2 with 2 X on cation sites, in a cell of 32 formula units, as a (001) film at +2% strain: the element X changes", "Hf0.5Zr0.5O2 with 2 Ce on cation sites, in a cell of 32 formula units, as a (001) film: the strain changes", "Fluorite oxides with 2 Ce on cation sites, in a cell of 32 formula units, as a (001) film at +2% strain: the host changes", "Hf0.5Zr0.5O2 with n Ce on cation sites, in a cell of 32 formula units, as a (001) film at +2% strain: the number n changes"], "method": "Plane-wave PAW DFT in our DFT code, with static nuclei, in a neutral periodic cell of 32 formula units, Hf15Zr15Ce2O64. Structures were searched with the learned potential PET-MAD, which also proposed the steps, and relaxed on r²SCAN+rVV10's forces at the k-point (¼, ¼, ¼). Values in r²SCAN, PBEsol and LDA are each relaxed again in that functional, on its own lattice, and HSE06's are single points on the r²SCAN+rVV10 structures. Energies, gaps and charges are taken on four k-points that include Γ, after a search for lower electronic states, which also tries spin in the main method, and in the others if the gap is narrow. A gap is between the last filled and the first empty level there, a defect's included. The smooth cutoff is centred at 570 eV, or 510 eV in HSE06. The film is a bulk cell with no surfaces, whose plane is held at this strain from the same composition's stress-free polar phase (positive is tensile). It can stretch and shear out of that plane. The polar phase's long axis is a, its polar and spacer layers alternate along b, and its polar axis is c. Space groups are those of the pure oxides. Each phase was tested for a plateau by relaxing its atoms further, towards 0.001 eV/Å, and then its cell if they moved, and any fall of over 0.5 meV per formula unit was kept. The cations are in one fixed quasi-random arrangement. Coordinations are Hoppe's effective ones, with their weighted bond lengths. The search for the tetragonal phase leans against forms in which Hf and Zr lose their eighth bond, and of two searches for a sevenfold phase, one that keeps it whole is preferred to one that half collapses. Each rival phase is clamped to the same plane, in the lowest of the orientations that fit it best. The polar phase has the film's named orientation, and is listed again in its own lowest one, which is the fair match for its rivals. Lattices are in the first one's axes. The orientations that are tried follow the pure phase's shape and symmetry, so with dopants or vacancies an untried one can lie lower. The other methods keep the main one's orientations, which needn't be their lowest, as the functionals differ in how far they favour a denser one. A phase that wasn't found may last in an orientation that fits less well. Two cells' levels are lined up by the mean electrostatic potential at their O atoms. There is no vibrational, surface or interface energy.", "known_errors": ["The checks against measurements give mean differences, for r²SCAN+rVV10 unless another method is named. Our marks were set beforehand. A value's is in brackets, and changes between compositions or stresses have to be within 50% of their size, with 80% going the right way.", "The polar phase's lattice constants, against measured ones of HfO2 with Ce, Y or Zr and of ZrO2: 0.6% off on 16 values (mark 1%). This met our marks.", "The HSE06 gap, against a film of Hf0.5Zr0.5O2: 6% too high on 1 value (mark 10%). This met our marks.", "The tetragonal phase's energy over the monoclinic's at 0 K, against the heats of that change in hot HfO2 and ZrO2: 28% too high on 2 values (mark 30%); the change is 98% off. This missed our marks.", "Whether the dopants with which one lab found a high remanent polarisation (Y, La, Sr, Ba, Nd, Sm and Er) favour polar over monoclinic HfO2, at 6.25%, more than those with a low one (Al, Ga, In, Mg, Co and Ni): 42 of 42 pairs go the right way. This met our marks. The order within either group wasn't tested.", "Which way HfO2's phases move with more Y, Sr, Ba, Mg or Ce, against experiment: 5 of 6 go the right way. This met our marks. The wrong one is Mg's.", "Other dopants weren't checked, nor the effects of vacancies or strain.", "VASP's r²SCAN+rVV10 differs by 6% on 23 energies (of 36 meV per formula unit on average).", "In undoped crystals, on 33 energies (of 47 meV per formula unit on average), the differences from the RPA are 6% for r²SCAN+rVV10, 33% for r²SCAN, 13% for PBEsol, 35% for LDA and 50% for HSE06.", "A doped cell's stress-free phases are searched twice, the second time harder. So a lower form may remain.", "Another quasi-random arrangement of the dopants changed 84 energies between phases by 24% on average, and 28 meV per formula unit at most."], "energy_over_the_polar_phase_meV_per_formula_unit": {"monoclinic (P2₁/c)": {"r²SCAN+rVV10": -55.8, "r²SCAN": -73.2, "PBEsol": -73.7, "LDA": -61.7, "HSE06": -86.1, "methods_agree_on_the_sign": "yes"}, "antipolar orthorhombic (Pbca)": {"r²SCAN+rVV10": -17.7, "r²SCAN": -10.9, "PBEsol": -15.0, "LDA": -19.0, "HSE06": -6.9, "methods_agree_on_the_sign": "yes"}, "best-oriented polar": {"r²SCAN+rVV10": -12.0, "r²SCAN": -12.2, "PBEsol": -10.9, "LDA": -10.5, "HSE06": -11.6, "methods_agree_on_the_sign": "yes"}}, "lowest_of_these": {"r²SCAN+rVV10": "monoclinic", "r²SCAN": "monoclinic", "PBEsol": "monoclinic", "LDA": "monoclinic", "HSE06": "monoclinic"}, "changes": {"from": "Hf0.5Zr0.5O2 with Ce on 6.25% of the cation sites, as a (001) film at 0% biaxial strain", "the monoclinic (P2₁/c) phase's energy over that of the polar phase in the film's named orientation, in meV per formula unit": {"r²SCAN+rVV10": -36.7, "r²SCAN": -39.8, "PBEsol": -37.6, "LDA": -37.7, "HSE06": -43.8, "methods_agree_on_the_sign": "yes"}, "the antipolar orthorhombic (Pbca) phase's energy over that of the polar phase in the film's named orientation, in meV per formula unit": {"r²SCAN+rVV10": -6.4, "r²SCAN": -3.8, "PBEsol": -6.4, "LDA": -8.2, "HSE06": -2.3, "methods_agree_on_the_sign": "yes"}, "the best-oriented polar phase's energy over that of the polar phase in the film's named orientation, in meV per formula unit": {"r²SCAN+rVV10": -12.0, "r²SCAN": -12.2, "PBEsol": -10.9, "LDA": -10.5, "HSE06": -11.6, "methods_agree_on_the_sign": "yes"}, "the polar phase's gap, in eV": {"r²SCAN+rVV10": -0.11, "r²SCAN": -0.09, "PBEsol": -0.09, "LDA": -0.09, "HSE06": -0.14, "methods_agree_on_the_sign": "yes"}, "the polar phase's last filled and first empty levels, in eV": {"HSE06": [-0.03, -0.17]}}, "phases": {"polar orthorhombic (Pca2₁)": {"search": "PET-MAD relaxed 17 starts, of which 17 kept this phase, and r²SCAN+rVV10 refined 1.", "r²SCAN+rVV10": {"a_b_c_A": [5.376, 5.168, 5.032], "angles_deg": [89.6, 90.1, 90.0], "volume_per_cation_site_A3": 34.95, "by_element": {"Ce": {"coordination": 6.7, "bond_A": 2.281, "bader_charge_e": 2.42}, "Hf": {"coordination": 6.6, "bond_A": 2.146, "bader_charge_e": 2.73}, "Zr": {"coordination": 6.6, "bond_A": 2.158, "bader_charge_e": 2.69}, "O": {"coordination": 3.3, "bond_A": 2.157, "bader_charge_e": -1.35}}, "mean_anion_shifts_from_fluorite_A": {"tetragonal_along_a": 0.375, "polar_along_c": 0.257, "antipolar_along_c": 0.263}, "mean_stress_in_the_plane_GPa": 8.1, "rms_shift_from_the_pure_phase_A": 0.08}, "r²SCAN": {"a_b_c_A": [5.392, 5.18, 5.051], "angles_deg": [89.6, 90.1, 90.0]}, "PBEsol": {"a_b_c_A": [5.366, 5.162, 5.022], "angles_deg": [89.6, 90.1, 90.0]}, "LDA": {"a_b_c_A": [5.319, 5.125, 4.975], "angles_deg": [89.6, 90.1, 90.0]}, "gap_eV": {"r²SCAN+rVV10": 2.27, "r²SCAN": 2.24, "PBEsol": 2.0, "LDA": 2.06, "HSE06": 3.85}}, "monoclinic (P2₁/c)": {"search": "PET-MAD relaxed 20 starts, of which 20 kept this phase, and r²SCAN+rVV10 refined 1.", "r²SCAN+rVV10": {"a_b_c_A": [5.376, 5.168, 5.162], "angles_deg": [90.0, 99.4, 90.0], "volume_per_cation_site_A3": 35.37, "by_element": {"Ce": {"coordination": 6.6, "bond_A": 2.247, "bader_charge_e": 2.41}, "Hf": {"coordination": 6.7, "bond_A": 2.128, "bader_charge_e": 2.72}, "Zr": {"coordination": 6.7, "bond_A": 2.142, "bader_charge_e": 2.68}, "O": {"coordination": 3.4, "bond_A": 2.142, "bader_charge_e": -1.34}}, "mean_stress_in_the_plane_GPa": 0.0}, "r²SCAN": {"a_b_c_A": [5.392, 5.18, 5.174], "angles_deg": [90.0, 99.4, 90.0]}, "PBEsol": {"a_b_c_A": [5.366, 5.162, 5.157], "angles_deg": [90.0, 99.7, 90.0]}, "LDA": {"a_b_c_A": [5.319, 5.125, 5.116], "angles_deg": [90.0, 99.8, 90.0]}, "gap_eV": {"r²SCAN+rVV10": 2.45, "r²SCAN": 2.42, "PBEsol": 2.18, "LDA": 2.23, "HSE06": 4.07}, "last_filled_and_first_empty_levels'_shifts_from_the_polar_phase_eV": {"HSE06": [0.05, 0.27]}}, "antipolar orthorhombic (Pbca)": {"search": "PET-MAD relaxed 18 starts, of which 18 kept this phase, and r²SCAN+rVV10 refined 1.", "r²SCAN+rVV10": {"a_b_c_A": [5.376, 5.168, 4.961], "volume_per_cation_site_A3": 34.46, "by_element": {"Ce": {"coordination": 6.8, "bond_A": 2.277, "bader_charge_e": 2.41}, "Hf": {"coordination": 6.8, "bond_A": 2.152, "bader_charge_e": 2.73}, "Zr": {"coordination": 6.8, "bond_A": 2.165, "bader_charge_e": 2.69}, "O": {"coordination": 3.4, "bond_A": 2.161, "bader_charge_e": -1.35}}, "mean_stress_in_the_plane_GPa": 7.5}, "r²SCAN": {"a_b_c_A": [5.392, 5.18, 4.976]}, "PBEsol": {"a_b_c_A": [5.366, 5.162, 4.955]}, "LDA": {"a_b_c_A": [5.319, 5.125, 4.915]}, "gap_eV": {"r²SCAN+rVV10": 2.44, "r²SCAN": 2.38, "PBEsol": 2.16, "LDA": 2.23, "HSE06": 4.03}, "last_filled_and_first_empty_levels'_shifts_from_the_polar_phase_eV": {"HSE06": [-0.11, 0.07]}}, "tetragonal (P4₂/nmc)": {"search": "PET-MAD relaxed 1 start, of which 0 kept this phase, and r²SCAN+rVV10 refined 1.", "not_found": "In r²SCAN+rVV10 it relaxed to a structure nearer to the monoclinic phase. It ended 0.07 Å rms from the pure monoclinic phase, with 0 atoms over 0.7 Å from its sites, and 9% of the way to the tetragonal phase. That end lies at -55.9 meV per formula unit from the polar phase."}, "non-polar orthorhombic (Pbcn)": {"search": "PET-MAD relaxed 2 starts, of which 0 kept this phase, and r²SCAN+rVV10 refined 1.", "not_found": "In r²SCAN+rVV10 it relaxed to a structure nearer to the polar phase. It ended 0.08 Å rms from the pure polar phase, with 0 atoms over 0.7 Å from its sites, and 9% of the way to the Pbcn phase. That end lies at -12.0 meV per formula unit from the polar phase."}, "best-oriented polar": {"search": "PET-MAD relaxed 18 starts, of which 18 kept this phase, and r²SCAN+rVV10 refined 2.", "r²SCAN+rVV10": {"a_b_c_A": [5.376, 5.168, 5.005], "angles_deg": [89.6, 90.0, 90.0], "volume_per_cation_site_A3": 34.76, "by_element": {"Ce": {"coordination": 6.6, "bond_A": 2.276, "bader_charge_e": 2.42}, "Hf": {"coordination": 6.6, "bond_A": 2.142, "bader_charge_e": 2.73}, "Zr": {"coordination": 6.6, "bond_A": 2.155, "bader_charge_e": 2.69}, "O": {"coordination": 3.3, "bond_A": 2.154, "bader_charge_e": -1.35}}, "mean_stress_in_the_plane_GPa": 6.2}, "r²SCAN": {"a_b_c_A": [5.392, 5.18, 5.022], "angles_deg": [89.6, 90.0, 90.0]}, "PBEsol": {"a_b_c_A": [5.366, 5.162, 4.997], "angles_deg": [89.6, 90.0, 90.0]}, "LDA": {"a_b_c_A": [5.319, 5.125, 4.956], "angles_deg": [89.6, 90.0, 90.0]}, "gap_eV": {"r²SCAN+rVV10": 2.31, "r²SCAN": 2.28, "PBEsol": 2.03, "LDA": 2.08, "HSE06": 3.92}, "last_filled_and_first_empty_levels'_shifts_from_the_polar_phase_eV": {"HSE06": [-0.01, 0.05]}}}, "r²SCAN+rVV10_structure_of_the_polar_phase": {"cell_A": [[10.752, 0.0, 0.0], [0.0, 10.336, 0.0], [-0.011, 0.062, 10.063]], "fractional_positions": {"Ce": "0.0098 0.0011 0.0044; 0.2408 0.5022 0.2535", "Hf": "0.0150 0.0087 0.5001; 0.9821 0.2436 0.7508; 0.0141 0.5078 0.5036; 0.9842 0.7392 0.2515; 0.2661 0.2412 0.5025; 0.2675 0.7465 0.5031; 0.4847 0.2411 0.2473; 0.4847 0.2437 0.7508; 0.5163 0.5070 0.9989; 0.5159 0.5097 0.4993; 0.4869 0.7456 0.2501; 0.7335 0.0082 0.7490; 0.7628 0.2455 0.0001; 0.7646 0.2433 0.5005; 0.7650 0.7391 0.9980", "Zr": "0.9822 0.2451 0.2540; 0.0123 0.5087 0.9971; 0.9853 0.7407 0.7454; 0.2382 0.0070 0.2534; 0.2351 0.0087 0.7468; 0.2646 0.2393 0.9944; 0.2351 0.5067 0.7510; 0.2672 0.7414 0.0002; 0.5159 0.0066 0.9983; 0.5162 0.0100 0.4993; 0.4862 0.7428 0.7499; 0.7351 0.0094 0.2486; 0.7337 0.5082 0.2507; 0.7337 0.5062 0.7480; 0.7656 0.7454 0.4993", "O": "0.1414 0.1408 0.1270; 0.1107 0.1418 0.3756; 0.1376 0.1418 0.6224; 0.1162 0.1481 0.8695; 0.0617 0.4054 0.1744; 0.1730 0.4025 0.4400; 0.0632 0.4100 0.6824; 0.1830 0.4098 0.9315; 0.1309 0.6493 0.1217; 0.1097 0.6441 0.3793; 0.1401 0.6411 0.6236; 0.1112 0.6388 0.8715; 0.0746 0.9044 0.1925; 0.1852 0.9119 0.4364; 0.0661 0.9092 0.6784; 0.1872 0.9038 0.9220; 0.3908 0.1042 0.1242; 0.3633 0.1148 0.3746; 0.3894 0.1124 0.6233; 0.3633 0.1079 0.8720; 0.3214 0.3309 0.1703; 0.4239 0.3532 0.4181; 0.3163 0.3408 0.6774; 0.4321 0.3442 0.9233; 0.3961 0.6152 0.1216; 0.3689 0.6198 0.3797; 0.3892 0.6095 0.6254; 0.3625 0.6082 0.8751; 0.3204 0.8422 0.1778; 0.4323 0.8494 0.4244; 0.3195 0.8435 0.6760; 0.4347 0.8422 0.9259; 0.6361 0.1441 0.1243; 0.6117 0.1452 0.3750; 0.6396 0.1427 0.6250; 0.6101 0.1413 0.8737; 0.5648 0.4083 0.1752; 0.6786 0.4080 0.4286; 0.5652 0.4067 0.6743; 0.6790 0.4071 0.9257; 0.6399 0.6424 0.1250; 0.6119 0.6435 0.3748; 0.6381 0.6410 0.6242; 0.6122 0.6410 0.8754; 0.5720 0.9072 0.1763; 0.6825 0.9094 0.4252; 0.5686 0.9090 0.6766; 0.6854 0.9070 0.9251; 0.8803 0.1185 0.1294; 0.8606 0.1104 0.3775; 0.8893 0.1101 0.6245; 0.8543 0.1159 0.8708; 0.8138 0.3468 0.1752; 0.9272 0.3466 0.4274; 0.8164 0.3428 0.6752; 0.9301 0.3416 0.9266; 0.8861 0.6110 0.1237; 0.8621 0.6115 0.3739; 0.8876 0.6093 0.6230; 0.8592 0.6039 0.8734; 0.8255 0.8501 0.1680; 0.9324 0.8449 0.4262; 0.8172 0.8448 0.6752; 0.9297 0.8286 0.9214"}}, "run_times": ["one phase's search with PET-MAD, and its r²SCAN+rVV10 relaxations in our DFT code, 10 runs (96 atoms): 177 to 394 s each on 4 vCPUs (AMD EPYC).", "tighter r²SCAN+rVV10 relaxations of the phases in our DFT code, 5 runs (96 atoms): 70 to 138 s each on 8 vCPUs (AMD EPYC, Intel Xeon).", "one phase's r²SCAN+rVV10 relaxations in our DFT code as a clamped film, with starts and steps from PET-MAD, 6 runs (96 atoms): 188 to 349 s each on 4 vCPUs (AMD EPYC).", "r²SCAN+rVV10 single points in our DFT code, with a search for lower electronic states and Bader charges (96 atoms): 1,319 s on 8 vCPUs (AMD EPYC).", "the phases, bands and saddle relaxed again in r²SCAN, in our DFT code, with steps from PET-MAD (96 atoms): 4,451 s on 8 vCPUs (AMD EPYC).", "tighter r²SCAN relaxations of the phases in our DFT code (96 atoms): 275 s on 8 vCPUs (AMD EPYC).", "r²SCAN single points in our DFT code, with a search for lower electronic states (96 atoms): 900 s on 8 vCPUs (AMD EPYC).", "the phases, bands and saddle relaxed again in PBEsol, in our DFT code, with steps from PET-MAD (96 atoms): 1,518 s on 8 vCPUs (Intel Xeon).", "tighter PBEsol relaxations of the phases in our DFT code (96 atoms): 211 s on 8 vCPUs (AMD EPYC).", "PBEsol single points in our DFT code, with a search for lower electronic states (96 atoms): 454 s on 8 vCPUs (AMD EPYC).", "the phases, bands and saddle relaxed again in LDA, in our DFT code, with steps from PET-MAD (96 atoms): 4,137 s on 8 vCPUs (Intel Xeon).", "tighter LDA relaxations of the phases in our DFT code (96 atoms): 200 s on 8 vCPUs (AMD EPYC).", "LDA single points in our DFT code, with a search for lower electronic states (96 atoms): 554 s on 8 vCPUs (Intel Xeon).", "HSE06 single points in our DFT code, with a search for lower electronic states (96 atoms): 2,979 s on 16 vCPUs (AMD EPYC).", "HSE06 single points in our DFT code, with a search for lower electronic states (96 atoms): 93 s on one H100."]}